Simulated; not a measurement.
{"formula": "CaLaBi", "space_group": "I4/mmm", "property": "relaxed structure and formation energy", "method": {"name": "r²SCAN+rVV10", "program": "dft"}, "notes": ["A learned potential took the relaxation's first steps, and DFT finished it. No distortion of lower symmetry was looked for, except any that an order of spins or orbitals brings, so the crystal may be unstable against one.", "The values with spin–orbit coupling rest on a further run, with no atom moved and the spins started along c. All the others leave it out. In our tests on four compounds of Pb, formation energies lay 0.12 eV per atom below measured enthalpies on average without the coupling, and 0.03 below with it.", "The hull is built from a list of measured and predicted phases of these elements, in the same method. Most of those were relaxed by a learned potential and then loosely by DFT, which in a few left the potential's cell as it was.", "Without spin–orbit coupling, which lowers free atoms of Tl, Pb, Bi and Po, the cohesive energy is too high.", "The states at the Fermi level are averaged over about 0.1 eV.", "The formation energy is relative to fcc Ca, double hcp La and rhombohedral Bi.", "Our list of phases has no other structure of this formula, so none was compared."], "caution": "Some of these results are doubtful; see the notes after them.", "values": {"formation_energy_eV_per_atom": -0.928, "energy_above_hull_meV_per_atom": 5, "cohesive_energy_eV_per_atom": 3.93, "band_gap_eV": 0.0, "states_at_fermi_level_per_eV_per_atom": 0.46, "unenhanced_sommerfeld_coefficient_mJ_per_K2_per_mol_of_atoms": 1.09, "density_g_per_cm3": 6.48, "volume_Å3_per_atom": 33.12, "magnetic_order": "antiferromagnetic", "kind_of_order_is_decided_in_this_method": true, "net_moment_μB_per_formula_unit": 0.0, "formation_energy_with_spin_orbit_eV_per_atom": -0.907, "band_gap_with_spin_orbit_eV": 0.0, "states_at_fermi_level_with_spin_orbit_per_eV_per_atom": 0.47, "dimensions_of_bonding": 3, "is_polar": false, "nearest_neighbours_Å": {"Ca–Bi": 3.33, "La–Bi": 3.34}, "neighbours": {"Ca": "4 Bi at 3.33 Å, 4 Ca at 3.36 Å and 4 La at 3.95 Å", "La": "5 Bi (1 at 3.34 and 4 at 3.45 Å), 4 Ca at 3.95 Å and 4 La at 4.20 Å", "Bi": "4 Ca at 3.33 Å and 5 La (1 at 3.34 and 4 at 3.45 Å)"}, "lowest_mixture_of_other_formulas": [{"formula": "Ca2Bi", "space_group": "I4/mmm", "share_of_atoms": 0.5, "formation_energy_eV_per_atom": -0.938, "structure_is_from": "the Materials Project"}, {"formula": "La2Bi", "space_group": "I4/mmm", "share_of_atoms": 0.5, "formation_energy_eV_per_atom": -0.93, "structure_is_from": "the Materials Project"}], "energy_above_that_mixture_meV_per_atom": 5}, "structure": {"cell": {"a": 4.746, "c": 17.645}, "sites": [["Ca", "4c", 0, 0.5, 0], ["La", "4e", 0, 0, 0.1786], ["Bi", "4e", 0, 0, 0.3678]], "relaxed_in": "r²SCAN+rVV10", "before_relaxation": {"source": "a calculated one from the Open Quantum Materials Database", "space_group": "I4/mmm", "cell": {"a": 4.775, "c": 17.655}, "sites": [["Ca", "4c", 0, 0.5, 0], ["La", "4e", 0, 0, 0.1769], ["Bi", "4e", 0, 0, 0.3661]]}}, "notes_on_the_results": {"notes": ["The relaxed crystal is itself among the listed phases, one from OQMD.", "Only some starts reach its moments, and DFT often gives such a metal moments that the real one lacks, so this one's may not be real."], "on_the_method": {"known_error": "On compounds with a large volume per atom in our tests, it missed measured formation enthalpies by 0.06 eV per atom and volumes by 1.7% on average. Its competing phases and elements may have used any of our builds. Put on one zero, their energies agreed within 0.13 meV per atom in nine of ten, but about one magnetic run in fifty ended in another state."}}, "run_times": {"relaxation_and_ground_state": ["The learned potential PET-MAD, first guess at the structure, which DFT may not use (6 atoms): 12 s on 4 vCPUs (AMD EPYC).", "r²SCAN+rVV10 single point, 8 runs (6 atoms): from 9 s (200 k-points, light settings) to 36 s (243 k-points, spin-polarised, light settings) on 4 vCPUs (AMD EPYC), summing to 2.2 min.", "r²SCAN+rVV10 single point, 5 runs (spin-polarised): from 9 s (12 atoms, 100 k-points, light settings) to 23 s (6 atoms, 512 k-points) on 16 vCPUs (AMD EPYC), summing to 74 s.", "r²SCAN+rVV10 relaxation, 2 runs (6 atoms, 243 k-points): 17 s (6 steps) and 20 s (spin-polarised, 4 steps) on 16 vCPUs (AMD EPYC).", "r²SCAN+rVV10 single point with band energies (6 atoms, 512 k-points, bands at 127 k-points, spin-polarised): 37 s on 16 vCPUs (AMD EPYC).", "r²SCAN+rVV10 single point with density of states (6 atoms, 147 k-points, 1,176-point k-mesh for the density of states, spin-polarised): 17 s on 16 vCPUs (AMD EPYC).", "r²SCAN+rVV10+SOC single point with density of states (6 atoms, 147 k-points, 1,176-point k-mesh for the density of states): 44 s on 16 vCPUs (AMD EPYC).", "Together these used 65 vCPU-minutes."]}}